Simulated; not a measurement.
{"formula": "CrON", "space_group": "C2/m", "property": "magnetic ground state among collinear orders", "method": {"name": "r²SCAN", "program": "dft", "known_error": "On insulators without a U in our tests, it told rightly whether a magnet has a net moment or is an antiferromagnet in 124 of 135, missed measured ordered moments by 0.4 μB on average, and gave an order to 9 of 22 that really have none. Its competing phases and elements may have used any of our builds. Put on one zero, their energies agreed within 0.13 meV per atom in nine of ten, but about one magnetic run in fifty ended in another state."}, "notes": ["The moments are spins alone, and a site's is that within a sphere whose radius is about 0.4 of its atom's shortest bond."], "caution": "Some of these results are doubtful; see the notes after them.", "values": {"magnetic_order": "antiferromagnetic", "kind_of_order_is_decided_in_this_method": true, "net_moment_μB_per_formula_unit": 0.0, "site_moments_μB": {"Cr": [1.75, -1.75]}, "list_of_orders": [{"order": "the ground state's order (spins opposed in all of the Cr–Cr pairs at 2.97 Å, half at 3.15 Å, all at 3.23 Å and none at 3.80 Å)", "energy_meV_per_magnetic_atom": -45}, {"order": "spins opposed in all of the Cr–Cr pairs at 2.97 Å, half at 3.15 Å, none at 3.23 Å and none at 3.80 Å", "energy_meV_per_magnetic_atom": -41}, {"order": "spins opposed in all of the Cr–Cr pairs at 2.97 Å, half at 3.15 Å, all at 3.23 Å and all at 3.80 Å", "energy_meV_per_magnetic_atom": -35}, {"order": "spins opposed in all of the Cr–Cr pairs at 2.97 Å, half at 3.15 Å, none at 3.23 Å and all at 3.80 Å", "energy_meV_per_magnetic_atom": -34}, {"order": "parallel spins", "energy_meV_per_magnetic_atom": 0}]}, "structure": {"cell": {"a": 6.512, "b": 2.972, "c": 5.245, "beta": 83.37}, "sites": [["Cr", "4i", 0.1798, 0, 0.2602], ["O", "4i", 0.1339, 0, 0.6339], ["N", "4i", 0.0936, 0.5, 0.0391]], "relaxed_in": "r²SCAN", "starting_structure": "a calculated one from the Alexandria database"}, "ground_state": {"method": "r²SCAN", "program": "dft", "energy_above_hull_meV_per_atom": 408}, "notes_on_the_results": {"notes": ["By their coarse meshes of k-points, the list's energies can be several meV off. The list's structure is the one to which the ground state's order relaxed, which favours that order. Once they have relaxed too, others can lie far closer to it.", "Another structure of this formula, one from Alexandria in space group I4/mmm, lies 106 meV per atom below the crystal.", "Spins are opposed in all of the Cr–Cr pairs at 2.97 Å and in half at 3.15 Å. The spins form alternating (1 1 −1) layers, 2.4 Å apart.", "This is the lowest state found from 36 collinear starts. The list's distances and energies, per Cr, are from rougher runs with fewer k-points, on one structure close to the final one. With the two compared states relaxed and with the full k-points, this state lies 29 meV per Cr below parallel spins. The list leaves out further states. In the list, the state at 0 is a metal.", "Without a U, the gap in r²SCAN of a compound with moments on an open d shell can be several times too narrow.", "Another antiferromagnetic order, with about half the gap in r²SCAN, wasn't relaxed, and may lie as low once it is."]}}